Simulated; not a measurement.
{"formula": "Fe2Rh5Cu", "space_group": "I4/mmm", "property": "plasma frequency and Fermi velocity", "method": {"name": "r²SCAN", "program": "The DFT code and BoltzTraP2 26.3.1", "known_error": "In our tests on 28 metals, its plasma frequencies missed the measured ones by 13% in the median and were mostly too high, most of all in the magnets Fe and FeSn, at 1.7 and 2.6 times the measured."}, "notes": ["BoltzTraP2 interpolated the bands from 405 irreducible k-points. The sums over the Fermi surface are at 300 K, without spin–orbit coupling. The plasma frequency is Drude's, unscreened. All electrons are taken to have one mean free path λ, which isn't calculated. Correlations that make electrons heavier are left out.", "These are the figures of the magnetic order that is given, and can change much with that order.", "The remaining notes are on the crystal's structure and ground state.", "r²SCAN puts the magnetic metals Cr, Fe and Co too low in energy beside many of their compounds, so one that has been made can seem unstable, most of all where that element is among its competing phases.", "r²SCAN can give a metal moments that are too large, or that the real one lacks, and can choose the wrong order."], "structure": {"cell": {"a": 5.372, "c": 7.381}, "sites": [["Fe", "4c", 0, 0.5, 0], ["Rh", "2a", 0, 0, 0], ["Rh", "8f", 0.25, 0.25, 0.25], ["Cu", "2b", 0, 0, 0.5]], "relaxed_in": "r²SCAN", "starting_structure": "a calculated one from the Alexandria database"}, "values": {"plasma_frequency_eV": 5.34, "rms_fermi_velocity_1e5_m_per_s": 4.82, "resistivity_times_mean_free_path_1e-16_ohm_m2": 8.98, "lowest_plasma_frequency_eV": 5.04, "highest_plasma_frequency_eV": 5.49, "resistivity_times_mean_free_path_along_best_axis_1e-16_ohm_m2": 8.55, "resistivity_times_mean_free_path_along_worst_axis_1e-16_ohm_m2": 9.97, "spin_polarisation_of_current_percent": 16}, "ground_state": {"method": "r²SCAN", "program": "dft", "energy_above_hull_meV_per_atom": 75, "magnetic_order": "ferromagnetic"}, "notes_on_the_results": {"notes": ["The plasma frequency is 5.49 eV in the ab plane and 5.04 along c, with a root mean square of 5.34.", "The resistivity times λ is 8.55 × 10⁻¹⁶ Ω m² in the ab plane and 9.97 along c, with a harmonic mean of 8.98.", "The mean plasma frequency is 4.07 eV for the majority spin and 3.46 eV for the minority spin, which add in squares. In these sums the two spins have 0.29 and 0.33 states per eV and atom, with root-mean-square velocities of 5.38 and 4.27 × 10⁵ m/s. With one relaxation time, the current's spin polarisation is 16%, in favour of the majority spin."]}, "run_times": {"this_property": ["r²SCAN single point with band energies, 5 runs (8 atoms, 1,024 k-points, spin-polarised): from 14 s (bands at 75 k-points) to 26 s (bands at 320 k-points) on 16 vCPUs (AMD EPYC), summing to 1.8 min.", "BoltzTraP2, band interpolation and Boltzmann transport, 3 runs (8 atoms): from 11 s (25 bands, 75 irreducible k-points) to 19 s (26 bands, 183 irreducible k-points) on 4 vCPUs (Intel Xeon), summing to 48 s.", "Together these used 32 vCPU-minutes."]}}